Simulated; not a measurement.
{"formula": "TmBi2O4I", "space_group": "P4/mmm", "property": "refractive index and optical absorption", "method": {"name": "r²SCAN by independent particles, moved to HSE06's gap, without excitons, local fields, phonons or spin–orbit coupling", "program": "our DFT code"}, "notes": ["If p, d or f levels of Bi and I form a band edge, spin–orbit coupling mixes them, which can shrink the spread between polarisations. The 4f electrons of Tm are held in the core, so every transition from or to them is missing, and the real crystal can absorb light below these onsets.", "The onsets share the error of HSE06's gap. In our tests on 56 compounds of Tl, Pb or Bi, HSE06 without spin–orbit coupling missed the measured gap by 0.5 eV on average, and was usually too wide.", "The remaining notes are on the crystal's structure and ground state.", "Tm is calculated as trivalent, with its 4f electrons held in the core, so their moment and levels are left out. Its PAW file is pslibrary's, regenerated with an added f projector that was set by agreement with VASP.", "The gap in r²SCAN is typically 20 to 30% too narrow, by our tests.", "With spin–orbit coupling a gap in r²SCAN is usually too narrow, so it needn't be nearer the real one than the gap without.", "The ground state's values with spin–orbit coupling are our DFT code's without it, plus the changes that VASP finds in r²SCAN, since our DFT code can't add it with our PAW files that hold 4f electrons in the core."], "caution": "Some of these results are doubtful; see the notes after them.", "structure": {"cell": {"a": 3.879, "c": 9.663}, "sites": [["Tm", "1a", 0, 0, 0], ["Bi", "2h", 0.5, 0.5, 0.2527], ["O", "4i", 0, 0.5, 0.1383], ["I", "1b", 0, 0, 0.5]], "relaxed_in": "r²SCAN", "starting_structure": "a measured one from the Crystallography Open Database"}, "values": {"refractive_index_at_long_wavelengths": 2.41, "electronic_permittivity": 5.8, "refractive_index_at_589_nm": 2.55, "refractive_index_at_589_nm_by_polarisation": {"across c": 2.58, "along c": 2.49}, "birefringence_at_long_wavelengths": 0.068, "birefringence_at_589_nm": 0.085, "abbe_number": null, "onset_of_direct_absorption_at_1_per_μm_eV": 2.78, "onset_above_band_gap_eV": 0.56, "onset_of_direct_absorption_at_10_per_μm_eV": 3.62, "direct_absorption_at_589_nm_per_μm": 0, "efficiency_of_an_ideal_solar_cell_0.5_μm_thick_by_direct_absorption_percent": 5.6}, "ground_state": {"method": "r²SCAN", "program": "our DFT code", "energy_above_hull_meV_per_atom": 0, "magnetic_order_without_4f_moments": "none"}, "notes_on_the_results": {"notes": ["Every transition is moved up by 0.45 eV, which makes the least direct gap 2.74 eV, as in HSE06. The band gap in HSE06 is 2.22 eV, and without phonons nothing is absorbed between the two.", "The transition across r²SCAN's least direct gap, at Γ, is allowed: its Kane energy 2|p|²/m is 4.71 eV, as a mean over polarisations (7.1 across c and 0.00 along c). That is summed over the 2 transitions within about 0.03 eV of the lowest.", "Some polarisation reaches 1 per μm at 2.76 eV, and at 2.97 eV all of them do, a spread of 0.20 eV. By axis, it is first reached at 2.76 eV across c and 2.97 eV along c.", "Up to 10 eV, the mean ε₂, smoothed, has a peak of 11 at 6.2 eV.", "The mean index rises by 0.1313 from 656 to 486 nm, for an Abbe number of 11.8, which doesn't count, since the crystal absorbs at or near those wavelengths.", "Sunlight (AM1.5G) offers 10.3 mA/cm² above the band gap of 2.22 eV, of which a film 500 nm thick on a mirror, with no reflection at its front, absorbs 3.2 by direct transitions. With only the radiative loss of a perfect absorber with that gap, a film's efficiency would be 5.6%. With so indirect a gap a real film also absorbs with a phonon's help, as silicon does, and could be far more efficient.", "Spin–orbit coupling, which is left out, narrows the least direct gap by an estimated 0.62 eV, and may move the onsets by as much. A solar cell's efficiency could be far from this one.", "The remaining notes are on the crystal's structure and ground state.", "The ground state's band edges weren't searched for again with spin–orbit coupling, so its gap with that may be too wide."], "on_the_method": {"known_error": "We have no test with 4f electrons held in the core, and in our tests on 54 other crystals with direct gaps over 1.2 eV, it missed the refractive index measured below the gap by 3% on average."}}, "run_times": {"this_property": ["Our DFT code, HSE06 single point with band energies (8 atoms, 72 k-points, bands at 3 k-points): 39 s on 16 vCPUs (AMD EPYC).", "Our DFT code, r²SCAN single point with independent-particle optics, 2 runs (8 atoms, 100 k-points): 8 s (1 k-point for the optics, 19 empty bands) and 75 s (35 empty bands) on 4 vCPUs (AMD EPYC).", "Together these used 16 vCPU-minutes."]}}